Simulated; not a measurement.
{"formula": "La2NiGa7", "space_group": "I4_1md", "property": "optical response and colour of a metal", "method": {"name": "r²SCAN", "program": "dft", "known_error": "In our tests on 21 metals, its reflectance near 633 nm missed the measured one by 4 percentage points in the median, but by 19 to 28 in copper, TiN and AuAl₂, and in an earlier test by 38 in VN."}, "notes": ["The spectrum is that of independent particles, without local fields or spin–orbit coupling. The free electrons' damping isn't calculated, but taken as 0.1 eV. The transitions between bands are smeared by 0.1 eV, and their lifetimes, which would smooth peaks and dips, are left out.", "A reflectance is a flat surface's at normal incidence, and the colour is that of its mirror reflection in daylight. They and ε are means over polarisations. The film is free-standing and has that mean ε, and the sunlight is AM1.5G. The sphere is far smaller than the wavelength, and a value for a range is a mean over photon energy.", "r²SCAN misplaces the f levels of La, so the transitions from or to them are unreliable.", "The lowest plasmon is taken as the first energy at which ε₁ rises through zero with an ε₂ under 2, or under 5 if that zero is sharp. The strongest peak of energy loss can lie far higher. Over 8 eV ε₁ often grazes zero, so the plasmon can be many eV wide, and another zero could have counted. Its energy hasn't been tested against measurement."], "caution": "The crystal's structure or ground state is in some doubt; see the notes after the results.", "structure": {"cell": {"a": 6.143, "c": 20.609}, "sites": [["La", "4a", 0, 0, 0], ["La", "4a", 0, 0, 0.4963], ["Ni", "4a", 0, 0, 0.6797], ["Ga", "4a", 0, 0, 0.1813], ["Ga", "4a", 0, 0, 0.3031], ["Ga", "4a", 0, 0, 0.793], ["Ga", "16c", 0.2317, 0.2582, 0.8723]], "relaxed_in": "r²SCAN", "starting_structure": "a guess, made by putting other elements into another crystal's structure, and relaxing or resizing it with learned potentials"}, "values": {"unscreened_plasma_energy_of_free_electrons_eV": 3.57, "least_unscreened_plasma_energy_over_polarisations_eV": 3.38, "polarisation_of_plasmon_and_onset": "none, as they are those of the mean ε", "lowest_plasmon_eV": 13.65, "interband_onset_eV": null, "reflectance_percent": {"450 nm": 57, "550 nm": 58, "633 nm": 57, "650 nm": 57}, "permittivity_at_633_nm": {"ε1": 0.05, "ε2": 25}, "interband_ε2": {"0.5 eV": 91, "0.75 eV": 64, "1 eV": 40, "1.25 eV": 34, "1.5 eV": 28, "2 eV": 25, "3 eV": 19, "5 eV": 7.8}, "colour_CIELAB": {"L*": 81, "a*": 0, "b*": 1, "C*": 1}, "sunlight_absorbed_by_an_opaque_piece_percent": 38, "daylight_through_a_10_nm_film_percent": 18, "width_of_hyperbolic_range_eV": 0.0, "absorption_of_a_small_sphere_in_water_um2_per_um3": {"400 to 700 nm": 12, "700 to 1350 nm": 4.6}, "mean_interband_ε2_from_800_to_2500_nm": 48}, "ground_state": {"method": "r²SCAN", "program": "dft", "energy_above_hull_meV_per_atom": 0, "magnetic_order": "none"}, "notes_on_the_results": {"notes": ["The free electrons' plasma energy is 3.57 eV (3.7 across c and 3.4 along c). The mean ε₁ first rises through zero at 1.77 eV, but with an ε₂ of 26 that is too damped to count as a plasmon. The lowest zero that is sharp, or has little loss, is the plasmon at 13.65 eV.", "The mean ε₂ of the transitions between bands is already over 1 at 0.3 eV, the lowest energy that is looked at, so no onset is given. A clear window, in which it stays under 1 just above the plasmon, is looked for only where the plasmon lies under 5 eV.", "At 633 nm, by axis, ε is −0.73 + 26i across c and 1.6 + 24i along c. Depending on the polarisation, it reflects 58% across c and 56% along c, a contrast of 3 points by the unrounded values.", "The absorption of a small sphere of it in water has no strong, clear peak between 0.5 and 5 eV, but rises to 67 μm² per μm³ by 5 eV. The sphere's plasmon needs ε₁ near −3.5 and a small ε₂.", "From 1.05 eV to 2.24 eV, ε₁ is negative for one polarisation and positive for another, and that is the widest of several such stretches. But to count as hyperbolic it has to be larger in size than ε₂ in both, and no such range is 0.05 eV wide. Within that stretch it comes nearest at 1.16 eV, where ε is −10 + 37i across c and 3.8 + 33i along c.", "The remaining notes are on the crystal's structure and ground state.", "Learned potentials relaxed some other structures of this formula and put them higher, and DFT didn't calculate them, so one may still be lower."]}, "run_times": {"this_property": ["r²SCAN single point with independent-particle optics (20 atoms, 147 k-points, 302 bands, k·p interpolation between the k-points): 5.5 min on 4 vCPUs (AMD EPYC)."]}}